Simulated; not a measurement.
{"formula": "La4Ni2Pd5", "space_group": "P2/m", "property": "electric field gradients and quadrupole couplings", "method": {"name": "r²SCAN", "program": "our DFT code", "known_error": "In our tests on 74 crystals, 83 quadrupole couplings of various elements lay typically 10% from the measured ones, and within 25% four times in five, though small ones can be far off."}, "notes": ["The gradients are for atoms at rest. Vzz is the tensor's principal value of largest size. A coupling is the size of eQVzz/h, for the isotope's tabulated quadrupole moment Q (Stone, IAEA, INDC(NDS)-0833, 2021). A site's number counts its element's sites in the structure's order.", "The gradient at Ni is less sure than the known error says. In our repeats of gradients over 0.3 × 10²¹ V/m² that passed our other checks, our DFT code's and VASP's sizes differed by over a quarter at 17 of 48 sites of Ni and 12 of 44 of Ir, against 4% of all others."], "caution": "Some of these results are doubtful; see the notes after them.", "structure": {"cell": {"a": 7.06, "b": 4.012, "c": 8.364, "beta": 93.09}, "sites": [["La", "2m", 0.2508, 0, 0.6075], ["La", "2m", 0.2689, 0, 0.1287], ["Ni", "2n", 0.4211, 0.5, 0.3747], ["Pd", "1b", 0, 0.5, 0], ["Pd", "2n", 0.0509, 0.5, 0.3336], ["Pd", "2n", 0.3554, 0.5, 0.8645]], "relaxed_in": "r²SCAN", "starting_structure": "a calculated one from the Alexandria database"}, "values": {"sites": {"La1": {"Vzz_1e21_V_per_m2": -7.62, "asymmetry": 0.55, "Vzz_axis": "along b", "isotope": "139La", "quadrupole_coupling_size_MHz": 37.9, "highest_NQR_line_MHz": 7.87}, "La2": {"Vzz_1e21_V_per_m2": -5.88, "asymmetry": 0.41, "Vzz_axis": "along b", "isotope": "139La", "quadrupole_coupling_size_MHz": 29.3, "highest_NQR_line_MHz": 6.17}, "Ni": {"Vzz_1e21_V_per_m2": 4.55, "asymmetry": 0.56, "isotope": "61Ni", "quadrupole_coupling_size_MHz": 17.8, "highest_NQR_line_MHz": 9.36}, "Pd1": {"Vzz_1e21_V_per_m2": -22.7, "asymmetry": 0.45, "isotope": "105Pd", "quadrupole_coupling_size_MHz": 362, "highest_NQR_line_MHz": 105}, "Pd2": {"Vzz_1e21_V_per_m2": -14.3, "asymmetry": 0.85, "isotope": "105Pd", "quadrupole_coupling_size_MHz": 228, "highest_NQR_line_MHz": 61.9}, "Pd3": {"Vzz_1e21_V_per_m2": -15.2, "asymmetry": 0.93, "isotope": "105Pd", "quadrupole_coupling_size_MHz": 242, "highest_NQR_line_MHz": 64.8}}}, "ground_state": {"method": "r²SCAN", "program": "our DFT code", "energy_above_hull_meV_per_atom": 46, "magnetic_order": "none"}, "notes_on_the_results": {"notes": ["The gradient at Pd1, Pd2 and Pd3 is what is left of large parts that cancel. In our repeats of gradients over 0.3 × 10²¹ V/m² that passed our other checks, our DFT code's and VASP's sizes differed by over a quarter at 3 of 36 sites of Pd and 12 of 55 of Pt.", "At Ni, Pd1, Pd2 and Pd3, a coarser mesh of k-points may change the gradient by up to a quarter, or by 0.04 × 10²¹ V/m² where it is small.", "Where the asymmetry is near 1, Vzz's sign and axis say little."]}, "run_times": {"this_property": ["Our DFT code, r²SCAN single point with electric field gradients, 2 runs (11 atoms): 17 s (360 k-points) and 34 s (792 k-points) on 16 vCPUs (AMD EPYC)."]}}